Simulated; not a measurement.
{"material": "amorphous SiO₂/largely crystalline HfO₂ with an oxide layer of 75% Dy and 25% Ta", "family": "dipole layers between amorphous silica and largely crystalline hafnia", "design": {"dopant": "Dy", "codopant": "Ta", "share": 25}, "added_cations_1e14_per_cm2": {"Dy": 5.44, "Ta": 1.81}, "method": "Learned potentials made this structure. NEP89 quenched the two films, and PET-MAD relaxed them, and then, with every mass set to 25 u, melted the middle of the stack at 5000 K, held it at 3200 K for 4.5 ps, cooled it to 1400 K in 9 ps and then to 100 K, and relaxed it. r²SCAN in our DFT code at 500 eV (PAW, Γ point, dipole correction) then relaxed it for up to 12 steps, towards 0.12 eV/Å. Atoms tagged 0 stayed where the potentials put them, and those tagged 2 moved as one body. The undoped stacks' and crystalline oxides' values were calculated beforehand in our DFT code, with the same PAW files. A threshold shift is the vacuum step of a blank, which is the same stack with a layer of HfO₂, less this stack's. The learned potential is poor for open 4f shells, so it melted Y in place of Dy, and only the DFT relaxation tells the two apart. There Dy is trivalent, with its 4f electrons held in the core, so their levels are left out of the gap.", "check_against_measurements": "This method missed its check: for six elements, differences between mean shifts were 0.32 V off, where 0.25 was allowed and predicting no change gives 0.44. That supports a large change's direction, and not its size. The other quantities are unchecked. Measured with Dy alone, in other stacks: about −0.25 V from a 1 nm cap, of which an unknown share reached the interface (Van Elshocht et al., Journal of Vacuum Science and Technology B 27, 209, 2009).", "limits": "There is no silicon channel, gate metal or fixed charge, and the layer was put at the interface by hand. The potentials have no explicit long-range electrostatics. PET-MAD's energies favour large dipoles more than r²SCAN's do, so it probably exaggerates differences between layers. The slab's free faces can set its gap. The melt's height is fixed by an assumed volume for each oxide, which the added thickness mostly repeats.", "note": "This is one small glass. Its step scatters from glass to glass by 0.6 to 1.2 V, depending on the layer, so only the mean of many is a prediction. A state's shares are as our DFT code divides it among the atoms, and another division would give other shares.", "caution": "Some of these results are doubtful; see the notes after them.", "zero_of_the_shifts": "The blank only adds HfO₂ to HfO₂, which should shift nothing, yet its vacuum step lies 0.26 ± 0.05 V from that of the stack with no layer, for an unknown cause. So the zero of these shifts is unsure by about that much, and those from the blank were mostly more negative than the measured ones.", "threshold_shift_of_all_cells_V": {"mean": -0.302, "standard_error": 0.072, "cells": 127, "mean_from_the_stack_with_no_layer": -0.039}, "r2SCAN": {"vacuum_step_hafnia_less_silica_eV": -1.19, "slab_gap_eV": 4.386, "highest_filled_state_shares": {"O": 0.95, "Si": 0.0, "Hf": 0.05, "Ta": 0.0, "Dy": 0.0}, "lowest_empty_state_shares": {"O": 0.36, "Si": 0.01, "Hf": 0.04, "Ta": 0.53, "Dy": 0.06}, "threshold_shift_V": -0.272, "largest_force_left_eV_per_angstrom": 0.112, "dopants": {"Dy": {"effective_coordination_number": 5.21, "oxygen_bond_angstrom": 2.216, "share_of_its_oxygens_on_Si": 0.26, "share_of_its_oxygens_on_Hf": 0.7}, "Ta": {"effective_coordination_number": 4.68, "oxygen_bond_angstrom": 1.913, "share_of_its_oxygens_on_Si": 0.44, "share_of_its_oxygens_on_Hf": 0.33}}, "Si_O_Si_bridges": 43, "oxygens_on_one_Si": 10, "O_O_bonds": 0}, "structure_from_the_learned_potentials": {"cell_angstrom": [10.5, 10.5, 29.0], "elements": "O Si O O O O O O O O O O O Si Si Si O O Si Si O O O O Si Si O Si Si O Si O Si O O O O Si O Si Si O O O Si O O O O O Si O O O O O O O Si O Si O Si O O Si Si Si Si O O O Hf O O Hf Hf O O O O O O O O O O O O Hf O O O Hf O Hf O O O O O O Hf O Hf O O Hf Hf Hf O O Hf O O O Hf Hf O O O O Hf O Hf Hf O Hf O Hf O Hf O O Hf Hf O O O Hf O O O Hf Ta O Dy O O O O O O O Dy Dy O O Ta O Dy O O Dy O Dy", "tags": "0110011100010000110011011111000110010011100000101001011000011110001100111112112222211121222111121121222111221121222211221121212211222112221112121111111111111111111111", "positions_angstrom": [[9.02, 7.674, 5.892], [8.666, 6.949, 11.932], [3.401, 7.75, 10.81], [6.569, 7.898, 8.502], [5.704, 0.952, 7.544], [3.48, 10.01, 12.253], [8.976, 7.857, 13.248], [2.368, 1.653, 9.754], [7.184, 9.766, 5.954], [5.627, 4.313, 5.326], [6.888, 3.154, 7.211], [1.483, 4.017, 11.132], [9.786, 10.264, 5.852], [10.114, 6.482, 6.23], [3.222, 9.884, 6.172], [6.782, 3.162, 5.583], [9.864, 5.824, 11.928], [2.391, 5.678, 15.355], [4.653, 4.762, 6.592], [9.652, 3.538, 5.867], [5.66, 5.954, 10.198], [1.161, 6.641, 10.368], [3.261, 10.345, 7.724], [5.823, 2.74, 9.547], [5.97, 5.392, 11.693], [2.164, 7.755, 9.686], [1.858, 9.379, 9.542], [2.11, 6.744, 16.463], [9.175, 4.836, 8.489], [6.327, 1.685, 5.092], [5.993, 0.391, 6.02], [7.416, 10.144, 10.0], [2.058, 0.032, 12.766], [0.166, 2.249, 5.725], [3.303, 5.57, 6.167], [8.496, 7.801, 10.487], [5.41, 5.811, 7.558], [2.508, 6.942, 6.584], [1.897, 1.62, 12.306], [5.417, 2.662, 11.086], [7.82, 8.746, 9.259], [2.224, 7.022, 8.177], [3.272, 8.268, 6.092], [9.987, 6.098, 7.822], [8.67, 9.215, 6.383], [1.891, 0.118, 5.551], [7.497, 10.418, 12.69], [4.352, 3.371, 7.428], [5.647, 1.144, 11.506], [10.084, 5.055, 5.42], [0.534, 0.724, 6.254], [9.948, 4.463, 9.819], [1.067, 7.062, 5.873], [0.874, 9.62, 12.282], [6.338, 3.802, 11.761], [8.748, 9.251, 8.004], [8.274, 3.358, 5.011], [9.363, 3.619, 7.45], [5.638, 2.512, 8.017], [3.878, 3.073, 11.306], [6.585, 10.321, 11.405], [7.244, 6.208, 12.264], [0.436, 5.259, 10.823], [4.597, 10.316, 5.452], [0.81, 0.624, 7.884], [6.348, 6.304, 8.758], [2.344, 2.63, 11.102], [4.22, 8.613, 11.924], [2.168, 0.381, 8.774], [7.698, 5.417, 8.753], [5.655, 8.989, 11.313], [4.607, 5.505, 12.587], [0.137, 7.69, 18.574], [8.99, 8.932, 18.279], [7.259, 8.87, 20.265], [1.999, 0.795, 23.556], [1.955, 10.305, 19.919], [0.268, 6.188, 19.895], [3.748, 7.194, 23.988], [3.748, 10.001, 23.929], [7.246, 10.003, 23.937], [7.249, 1.944, 23.987], [3.748, 4.752, 23.934], [7.208, 0.873, 19.937], [7.225, 3.738, 20.292], [3.7, 6.172, 20.126], [8.988, 4.798, 21.98], [9.355, 9.705, 15.287], [8.997, 7.52, 22.173], [8.997, 0.798, 23.559], [5.496, 10.046, 21.975], [2.069, 0.232, 14.42], [3.211, 1.875, 16.202], [5.468, 10.352, 19.811], [0.214, 8.897, 20.268], [1.998, 6.046, 23.561], [8.926, 6.508, 18.048], [4.693, 9.877, 15.563], [8.987, 10.047, 21.975], [0.456, 2.375, 16.48], [7.246, 4.754, 23.942], [5.497, 4.798, 21.98], [5.499, 0.797, 23.56], [5.471, 6.461, 18.317], [5.492, 4.998, 19.835], [3.74, 8.911, 20.331], [3.748, 1.942, 23.987], [0.249, 3.383, 22.461], [0.275, 2.418, 18.602], [2.004, 4.974, 19.875], [1.996, 4.794, 21.978], [7.243, 2.085, 16.215], [3.75, 8.632, 22.458], [1.999, 2.268, 22.169], [5.498, 7.519, 22.175], [1.995, 10.043, 21.974], [3.833, 7.632, 18.753], [8.98, 5.031, 19.805], [0.246, 10.002, 23.926], [0.249, 7.194, 23.987], [1.987, 1.015, 18.266], [0.24, 0.953, 20.118], [0.249, 8.631, 22.457], [9.165, 1.104, 18.171], [7.248, 3.388, 22.464], [8.98, 10.328, 19.814], [7.25, 7.196, 23.989], [3.749, 3.383, 22.46], [9.133, 3.699, 18.352], [3.677, 2.384, 18.577], [0.25, 1.943, 23.986], [8.997, 6.048, 23.564], [5.5, 2.27, 22.175], [7.276, 6.205, 20.017], [7.191, 7.643, 18.614], [5.499, 6.047, 23.565], [8.998, 2.271, 22.173], [0.247, 4.752, 23.932], [5.441, 8.925, 18.37], [1.5, 2.244, 14.781], [3.717, 3.641, 20.322], [1.998, 7.517, 22.171], [0.277, 3.685, 20.333], [7.248, 8.637, 22.461], [5.112, 7.981, 15.276], [2.001, 3.63, 18.394], [9.523, 10.139, 13.157], [6.865, 7.934, 15.972], [0.648, 7.497, 16.406], [2.345, 3.749, 13.854], [4.597, 8.036, 13.434], [3.384, 7.881, 16.455], [2.162, 6.338, 18.065], [3.732, 0.957, 20.089], [7.198, 2.456, 18.405], [2.692, 10.206, 16.517], [5.227, 1.094, 18.016], [4.975, 3.411, 14.572], [3.897, 4.807, 14.219], [2.003, 8.922, 18.377], [9.012, 7.708, 15.484], [4.923, 6.106, 15.284], [10.216, 1.62, 14.045], [9.145, 1.254, 15.953], [5.286, 3.692, 18.309], [5.315, 1.526, 15.631]]}, "structure_after_r2SCAN": {"cell_angstrom": [10.5, 10.5, 29.0], "elements": "O Si O O O O O O O O O O O Si Si Si O O Si Si O O O O Si Si O Si Si O Si O Si O O O O Si O Si Si O O O Si O O O O O Si O O O O O O O Si O Si O Si O O Si Si Si Si O O O Hf O O Hf Hf O O O O O O O O O O O O Hf O O O Hf O Hf O O O O O O Hf O Hf O O Hf Hf Hf O O Hf O O O Hf Hf O O O O Hf O Hf Hf O Hf O Hf O Hf O O Hf Hf O O O Hf O O O Hf Ta O Dy O O O O O O O Dy Dy O O Ta O Dy O O Dy O Dy", "tags": "0110011100010000110011011111000110010011100000101001011000011110001100111112112222211121222111121121222111221121222211221121212211222112221112121111111111111111111111", "positions_angstrom": [[9.02, 7.674, 5.892], [8.628, 6.968, 11.912], [3.252, 7.723, 10.818], [6.569, 7.898, 8.502], [5.704, 0.952, 7.544], [3.257, 10.061, 12.189], [8.952, 7.9, 13.194], [2.392, 1.676, 9.715], [7.184, 9.766, 5.954], [5.627, 4.313, 5.326], [6.888, 3.154, 7.211], [1.508, 4.112, 10.983], [9.786, 10.264, 5.852], [10.114, 6.482, 6.23], [3.222, 9.884, 6.172], [6.782, 3.162, 5.583], [9.808, 5.824, 11.914], [2.017, 5.927, 15.08], [4.653, 4.762, 6.592], [9.652, 3.538, 5.867], [5.628, 5.978, 10.172], [1.005, 6.708, 10.298], [3.261, 10.345, 7.724], [5.835, 2.761, 9.543], [5.905, 5.464, 11.684], [2.079, 7.769, 9.653], [1.841, 9.389, 9.495], [1.718, 6.973, 16.2], [9.175, 4.836, 8.489], [6.327, 1.685, 5.092], [5.993, 0.391, 6.02], [7.397, 10.147, 10.015], [1.801, 0.118, 12.563], [0.166, 2.249, 5.725], [3.303, 5.57, 6.167], [8.472, 7.802, 10.466], [5.41, 5.811, 7.558], [2.508, 6.942, 6.584], [1.814, 1.752, 12.228], [5.407, 2.725, 11.076], [7.806, 8.754, 9.253], [2.224, 7.022, 8.177], [3.272, 8.268, 6.092], [9.987, 6.098, 7.822], [8.67, 9.215, 6.383], [1.891, 0.118, 5.551], [7.257, 10.21, 12.712], [4.352, 3.371, 7.428], [5.649, 1.221, 11.533], [10.084, 5.055, 5.42], [0.534, 0.724, 6.254], [9.894, 4.441, 9.833], [1.067, 7.062, 5.873], [0.629, 9.84, 11.867], [6.285, 3.877, 11.78], [8.748, 9.251, 8.004], [8.274, 3.358, 5.011], [9.363, 3.619, 7.45], [5.638, 2.512, 8.017], [3.862, 3.119, 11.27], [6.458, 10.316, 11.355], [7.183, 6.275, 12.257], [0.376, 5.299, 10.789], [4.597, 10.316, 5.452], [0.81, 0.624, 7.884], [6.348, 6.304, 8.758], [2.331, 2.715, 11.011], [4.053, 8.697, 11.831], [2.168, 0.381, 8.774], [7.698, 5.417, 8.753], [5.399, 9.121, 11.078], [4.502, 5.633, 12.49], [-0.272, 7.983, 18.311], [8.576, 9.21, 17.993], [6.798, 9.188, 19.931], [1.558, 1.118, 23.234], [1.52, 10.61, 19.604], [-0.154, 6.481, 19.6], [3.307, 7.517, 23.666], [3.307, 10.324, 23.606], [6.806, 10.326, 23.614], [6.809, 2.268, 23.664], [3.308, 5.075, 23.611], [6.772, 1.179, 19.582], [6.806, 4.038, 19.96], [3.27, 6.46, 19.864], [8.548, 5.122, 21.658], [9.086, 9.911, 15.132], [8.557, 7.843, 21.85], [8.557, 1.121, 23.236], [5.056, 10.37, 21.652], [1.56, 0.242, 14.196], [2.766, 2.026, 15.784], [5.04, 10.64, 19.484], [-0.218, 9.216, 19.967], [1.558, 6.369, 23.238], [8.535, 6.798, 17.711], [4.299, 10.046, 15.296], [8.547, 10.37, 21.652], [0.05, 2.657, 16.123], [6.806, 5.077, 23.62], [5.057, 5.121, 21.657], [5.059, 1.12, 23.238], [5.032, 6.75, 18.036], [5.078, 5.287, 19.518], [3.31, 9.229, 20.024], [3.308, 2.265, 23.664], [-0.191, 3.706, 22.138], [-0.153, 2.706, 18.245], [1.58, 5.248, 19.556], [1.555, 5.117, 21.656], [6.849, 2.297, 15.896], [3.31, 8.955, 22.135], [1.559, 2.591, 21.846], [5.058, 7.842, 21.853], [1.555, 10.366, 21.651], [3.395, 7.904, 18.499], [8.559, 5.317, 19.47], [-0.194, 10.325, 23.604], [-0.191, 7.517, 23.664], [1.578, 1.288, 17.934], [-0.189, 1.263, 19.785], [-0.192, 8.954, 22.134], [8.746, 1.389, 17.829], [6.808, 3.711, 22.141], [8.548, 10.638, 19.487], [6.809, 7.519, 23.666], [3.309, 3.706, 22.138], [8.708, 3.995, 18.001], [3.255, 2.673, 18.286], [-0.19, 2.266, 23.663], [8.556, 6.371, 23.241], [5.06, 2.593, 21.852], [6.872, 6.499, 19.674], [6.766, 7.938, 18.286], [5.059, 6.37, 23.242], [8.558, 2.594, 21.85], [-0.193, 5.075, 23.609], [4.978, 9.213, 18.04], [1.159, 2.425, 14.465], [3.28, 3.935, 19.998], [1.558, 7.84, 21.848], [-0.153, 3.979, 19.989], [6.807, 8.96, 22.138], [4.786, 8.163, 15.184], [1.587, 3.899, 18.062], [9.356, 10.197, 12.994], [6.526, 8.16, 15.933], [0.282, 7.748, 16.162], [2.061, 3.964, 13.627], [4.514, 8.147, 13.307], [2.976, 8.109, 16.211], [1.774, 6.572, 17.797], [3.312, 1.264, 19.78], [6.791, 2.748, 18.052], [2.284, 10.396, 16.239], [4.775, 1.369, 17.658], [4.648, 3.651, 14.5], [3.598, 5.025, 14.064], [1.571, 9.175, 18.107], [8.673, 7.91, 15.39], [4.569, 6.297, 15.203], [9.88, 1.768, 13.695], [8.761, 1.501, 15.593], [4.864, 3.968, 18.006], [4.927, 1.672, 15.369]]}, "notes_on_the_results": {"known_limit": "Where our DFT code holds a lanthanide's 4f shell in the core, it uses pslibrary's PAW files with an added f projector. That projector was set by agreement with VASP, so a repeat in VASP isn't wholly independent. "}, "run_times": ["melt and quench of 2 cells with the learned potential PET-MAD, 64 runs (166 atoms): 2,088 to 6,981 s each on 4 vCPUs (AMD EPYC, Intel Xeon).", "r²SCAN relaxation in our DFT code, 127 runs (166 atoms): 126 to 1,321 s each on 16 vCPUs (AMD EPYC, Intel Xeon).", "HSE06 single point in our DFT code, 4 runs (166 atoms): 553 to 970 s each on 16 vCPUs (AMD EPYC, Intel Xeon)."]}